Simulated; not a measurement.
{"formula": "RuIrGa2", "space_group": "P4/mmm", "property": "Mössbauer parameters", "of": {"nucleus": "193Ir"}, "method": {"name": "r²SCAN", "program": "dft", "known_error": "These runs use's own PAW data, which differ from the ground state's."}, "notes": ["Spin–orbit coupling is left out, which can move the gradients at and beside Ir. In our tests it moved some heavy elements' by next to nothing, and Bi's in Bi₂Se₃ by over half."], "structure": {"cell": {"a": 3.005, "c": 6.025}, "sites": [["Ru", "1a", 0, 0, 0], ["Ir", "1b", 0, 0, 0.5], ["Ga", "2h", 0.5, 0.5, 0.2422]], "relaxed_in": "r²SCAN", "starting_structure": "a calculated one from the Open Quantum Materials Database"}, "values": {"sites": {"Ir": {"isomer_shift_mm_per_s": -1.17, "quadrupole_splitting_mm_per_s": -1.01, "Vzz_1e21_V_per_m2": -6.57, "asymmetry": 0, "Vzz_axis": "along c"}}}, "ground_state": {"method": "r²SCAN", "program": "dft", "energy_above_hull_meV_per_atom": 27, "magnetic_order": "none"}, "notes_on_the_results": {"notes": ["The parameters are for atoms at rest. Velocities are for the γ ray of 73 keV. The splitting has the sign of eQVzz, for the ground level's tabulated quadrupole moment Q of +751 mb (Stone, IAEA, INDC(NDS)-0833, 2021).", "By Löwdin's projections in the DFT code, Ir's d orbitals hold 8.12 electrons, and dxy + dx²−y² − (dxz + dyz)/2 − dz² is −0.02, with z along the axis of Vzz. These counts move charge from anions to cations, so they compare only between sites with like neighbours, and to about 0.03 electron. A positive imbalance makes Vzz more positive, but uneven p orbitals, which aren't counted, often outweigh it.", "The isomer shift is against Ir metal, from the density at the nucleus by a straight line that is fitted to the measured shifts of 7 sites. So few sites make the known error itself unsure, and five of them are complex ions, which we calculated in salts of our own choice.", "The remaining notes are on the crystal's structure and ground state.", "The crystal lies 27 meV per atom above another structure of this formula, one from the Materials Project in space group Fm-3m."]}, "run_times": {"this_property": ["r²SCAN single point with electric field gradients (4 atoms, 17,576 k-points): 2.3 min on 4 vCPUs (Intel Xeon).", "r²SCAN single point with electric field gradients on a coarser k-mesh as a check (4 atoms, 7,056 k-points): 2.0 min on 4 vCPUs (Intel Xeon).", "r²SCAN single point (4 atoms, 3,872 k-points): 28 s on 4 vCPUs (Intel Xeon).", "Together these used 19 vCPU-minutes."]}}